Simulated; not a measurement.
{"formula": "In2O3", "crystal": "In2O3", "space_group": "Ia-3", "property": "the lattice thermal conductivity of a pure crystal", "method": {"programs": "VASP 6.6.1 for the forces, phono3py 4.13 for three-phonon scattering and the Boltzmann equation, FourPhonon 1.3 for four-phonon scattering, and our own scripts for the sum over the three lowest branches, isotope scattering (by Tamura's formula), relaxations and force constants", "steps": ["The pure crystal was relaxed in each method, at 0 K and with no thermal expansion. HSE06's was relaxed in r²SCAN with the hybrid's change in the forces and stress added, as found in a supercell of 80 atoms.", "Its harmonic force constants come from moving each atom by ±0.02 Å, in r²SCAN in a supercell of 160 atoms. HSE06's and PBEsol's are those, plus the method's own difference from r²SCAN in 80 atoms. Each supercell has one k-point, away from Γ, and a cutoff of 420 eV. The dipoles' long-range part has VASP's Born charges in PBEsol, and the electronic permittivity in r²SCAN from our DFT code. It's multiplied by 1.06 in HSE06 and 0.88 in PBEsol, as fitted to their distant force constants.", "Its third- and fourth-order constants were fitted to the forces in small, randomly shaken supercells, in r²SCAN and in PBEsol. HSE06 has no fit of its own. It takes r²SCAN's, with the third order multiplied by 1.03, the ratio of the two methods' cubic forces in one shaken supercell.", "The conductivity is the lattice's alone, with three-phonon, four-phonon and natural isotope scattering, and is a mean over directions unless one is named. Relaxation times were summed over a mesh of 343 wavevectors, except in the three lowest branches, which our own script summed over 6,000 distinct ones that crowd towards Γ. There the three- and four-phonon rates are interpolated, with the three-phonon ones near Γ calculated on meshes two and four times as fine. For longer waves than were calculated, both are taken to fall as the square of the frequency. What the full solution of the Boltzmann equation adds to the relaxation times' result was taken from a mesh of 125 wavevectors, and the tunnelling between branches was added."], "known_error": "Against measurements on 12 pure diamond, zincblende and wurtzite crystals at 300 K, the conductivity is typically off by 6% in r²SCAN, 7% in HSE06 and 8% in PBEsol, and ten are within 20% in every method. CdTe and ZnTe are 22 to 64% too high, though those samples conduct about a quarter less than handbooks give. No oxide, and no other structure, was among them. "}, "results": {"r²SCAN": {"mean_conductivity_W_per_m_K": {"200 K": 22.4, "300 K": 12.9, "400 K": 9.29, "600 K": 6.12}, "at_300_K_W_per_m_K": {"with no isotope scattering": 12.9, "with boundaries that limit free paths to 20 nm": 3.85, "with boundaries that limit free paths to 100 nm": 6.41, "with boundaries that limit free paths to 1000 nm": 10.1}, "below_which_10_50_and_90_percent_of_the_heat_is_carried_by_relaxation_times_at_300_K": {"frequency_THz": [0.38, 1.6, 4.1], "free_path_nm": [7.6, 140]}, "highest_phonon_THz": 18.7, "the_three_speeds_of_sound_averaged_over_directions_km_per_s": [2.95, 3.02, 6.02]}, "HSE06": {"mean_conductivity_W_per_m_K": {"200 K": 21.1, "300 K": 12.3, "400 K": 8.93, "600 K": 5.99}, "at_300_K_W_per_m_K": {"with no isotope scattering": 12.3, "with boundaries that limit free paths to 20 nm": 3.85, "with boundaries that limit free paths to 100 nm": 6.29, "with boundaries that limit free paths to 1000 nm": 9.77}, "below_which_10_50_and_90_percent_of_the_heat_is_carried_by_relaxation_times_at_300_K": {"frequency_THz": [0.37, 1.6, 4.1], "free_path_nm": [7.0, 130]}, "highest_phonon_THz": 18.9, "the_three_speeds_of_sound_averaged_over_directions_km_per_s": [3.0, 3.06, 6.07]}, "PBEsol": {"mean_conductivity_W_per_m_K": {"200 K": 21.1, "300 K": 12.2, "400 K": 8.81, "600 K": 5.85}, "at_300_K_W_per_m_K": {"with no isotope scattering": 12.2, "with boundaries that limit free paths to 20 nm": 3.67, "with boundaries that limit free paths to 100 nm": 6.1, "with boundaries that limit free paths to 1000 nm": 9.62}, "below_which_10_50_and_90_percent_of_the_heat_is_carried_by_relaxation_times_at_300_K": {"frequency_THz": [0.36, 1.5, 4.0], "free_path_nm": [7.4, 130]}, "highest_phonon_THz": 18.0, "the_three_speeds_of_sound_averaged_over_directions_km_per_s": [2.87, 2.92, 5.87]}}, "structure": {"cell_in_Å": {"r²SCAN": {"a": 10.176}, "HSE06": {"a": 10.151}, "PBEsol": {"a": 10.17}}, "sites_in_r²SCAN": [["In", "8a", 0.0, 0.0, 0.0], ["In", "24d", 0.2838, 0.0, 0.25], ["O", "48e", 0.0954, 0.1402, 0.6321]], "starting_structure": "a measured one from the Crystallography Open Database"}, "run_times": ["r²SCAN relaxation of the host in VASP (40 atoms): 2,407 s on 16 vCPUs (AMD EPYC).", "r²SCAN single point of the host's supercell in VASP, 23 runs (80 to 160 atoms): 90 to 1,000 s each on 32 vCPUs (AMD EPYC, Intel Xeon).", "r²SCAN force constants of the host in VASP, 40 runs (160 atoms): 1,827 to 5,952 s each on 32 vCPUs (AMD EPYC, Intel Xeon).", "the choice of shaken supercells: 6 s on 4 vCPUs (AMD EPYC).", "r²SCAN forces in a shaken supercell of the host in VASP, 36 runs (120 to 200 atoms): 438 to 3,903 s each on 32 vCPUs (AMD EPYC, Intel Xeon).", "PBEsol relaxation of the host in VASP (40 atoms): 810 s on 16 vCPUs (Intel Xeon).", "PBEsol Born charges of the host in VASP (40 atoms): 536 s on 32 vCPUs (AMD EPYC).", "the fit of the host's anharmonic force constants, 2 runs: 38 to 43 s each on 16 vCPUs (AMD EPYC).", "three-phonon and isotope scattering in phono3py, 3 runs: 318 to 336 s each on 16 vCPUs (AMD EPYC, Intel Xeon).", "four-phonon scattering in FourPhonon, 12 runs: 45 to 63 s each on 16 vCPUs (AMD EPYC, Intel Xeon).", "three-phonon scattering near Γ, on finer meshes, in phono3py, 51 runs: 105 to 561 s each on 16 vCPUs (AMD EPYC, Intel Xeon).", "the pure crystal's Boltzmann equation in phono3py, 3 runs: 153 to 157 s each on 16 vCPUs (AMD EPYC, Intel Xeon).", "HSE06 single point of the host's supercell in VASP, 20 runs (80 atoms): 316 to 767 s each on 32 vCPUs (AMD EPYC, Intel Xeon).", "r²SCAN relaxation of the host, with the hybrid's change in its forces and stress added, in VASP, 2 runs (40 atoms): 508 to 2,714 s each on 16 vCPUs (AMD EPYC).", "HSE06 force constants of the host in VASP, 40 runs (80 atoms): 1,409 to 3,121 s each on 32 vCPUs (AMD EPYC, Intel Xeon).", "r²SCAN force constants of the host in VASP, 40 runs (80 atoms): 726 to 1,772 s each on 16 vCPUs (AMD EPYC, Intel Xeon).", "PBEsol single point of the host's supercell in VASP, 3 runs (80 atoms): 60 to 145 s each on 32 vCPUs (AMD EPYC, Intel Xeon).", "PBEsol force constants of the host in VASP, 40 runs (80 atoms): 345 to 691 s each on 16 vCPUs (AMD EPYC, Intel Xeon).", "PBEsol forces in a shaken supercell of the host in VASP, 36 runs (120 to 200 atoms): 251 to 2,477 s each on 32 vCPUs (AMD EPYC, Intel Xeon)."]}